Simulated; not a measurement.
{"formula": "La2Pd4Ga3Sn", "space_group": "P-4m2", "property": "relaxed structure and formation energy", "method": {"name": "r²SCAN", "program": "dft", "known_error": "On alloys and other crystals with few anions or none in our tests, it missed measured formation enthalpies by 0.05 eV per atom and volumes by 1.5% on average. Its competing phases and elements may have used any of our builds. Put on one zero, their energies agreed within 0.13 meV per atom in nine of ten, but about one magnetic run in fifty ended in another state."}, "notes": ["A learned potential took the relaxation's first steps, and DFT finished it. No distortion of lower symmetry was looked for, except any that an order of spins or orbitals brings, so the crystal may be unstable against one.", "The values with spin–orbit coupling rest on a further run, with no atom moved. All the others leave it out.", "The hull is built from a list of measured and predicted phases of these elements, in the same method. Most of those were relaxed by a learned potential and then loosely by DFT, which in a few left the potential's cell as it was.", "In our tests the cohesive energies of 22 transition metals missed by 0.4 eV per atom on average, and a compound carries its elements' errors in proportion.", "The states at the Fermi level are averaged over about 0.1 eV.", "A label such as Pd1 counts that element's sites, in the structure's order.", "Our list of phases has no other structure of this formula, so none was compared.", "r²SCAN puts grey tin, the reference for Sn, about 0.1 eV per atom too far below white tin, the metal (against the real difference in Mehl et al., arXiv:2010.07168). So a metal's formation energy can be about 0.1 eV too high for each Sn atom, as our fit to measured intermetallics also finds, with a wide scatter. That changes its energy above the hull only where elemental Sn is a competing phase."], "values": {"formation_energy_eV_per_atom": -0.863, "energy_above_hull_meV_per_atom": 9, "cohesive_energy_eV_per_atom": 4.47, "band_gap_eV": 0.0, "states_at_fermi_level_per_eV_per_atom": 0.57, "unenhanced_sommerfeld_coefficient_mJ_per_K2_per_mol_of_atoms": 1.35, "density_g_per_cm3": 8.4, "volume_Å3_per_atom": 20.38, "magnetic_order": "none", "formation_energy_with_spin_orbit_eV_per_atom": -0.861, "band_gap_with_spin_orbit_eV": 0.0, "states_at_fermi_level_with_spin_orbit_per_eV_per_atom": 0.57, "dimensions_of_bonding": 3, "is_polar": false, "nearest_neighbours_Å": {"Pd–Ga": 2.48, "Pd–Sn": 2.65, "La–Pd": 3.33}, "neighbours": {"La": "8 Pd (4 at 3.33 and 4 at 3.39 Å), 7 Ga (4 at 3.42, 2 at 3.43 and 1 at 3.65 Å) and 2 Sn at 3.43 Å", "Pd1 and Pd2": "4 Ga at 2.53 Å, 4 Pd at 3.17 Å and 4 La at 3.33 Å", "Pd3": "3 Ga (1 at 2.48 and 2 at 2.65 Å), 2 Sn at 2.65 Å and 4 La at 3.39 Å", "Ga1": "4 Pd at 2.65 Å, 4 Sn at 3.17 Å and 4 La at 3.43 Å [distorted cuboctahedron]", "Ga2": "5 Pd (1 at 2.48 and 4 at 2.53 Å) and 5 La (4 at 3.42 and 1 at 3.65 Å)", "Sn": "4 Pd at 2.65 Å, 4 Ga at 3.17 Å and 4 La at 3.43 Å [distorted cuboctahedron]"}, "shortest_distances_of_other_pairs_Å": {"Ga–Ga": 3.95}, "lowest_mixture_of_other_formulas": [{"formula": "LaPd6Ga4", "space_group": "P-6m2", "share_of_atoms": 0.367, "formation_energy_eV_per_atom": -0.795, "structure_is_from": "Alexandria"}, {"formula": "La2Pd3Ga5", "space_group": "Ibam", "share_of_atoms": 0.333, "formation_energy_eV_per_atom": -0.854, "structure_is_from": "Alexandria"}, {"formula": "LaPdSn", "space_group": "P-62m", "share_of_atoms": 0.3, "formation_energy_eV_per_atom": -0.985, "structure_is_from": "the Materials Project"}], "energy_above_that_mixture_meV_per_atom": 9}, "structure": {"cell": {"a": 4.482, "c": 10.142}, "sites": [["La", "2g", 0, 0.5, 0.2434], ["Pd", "1a", 0, 0, 0], ["Pd", "1b", 0.5, 0.5, 0], ["Pd", "2g", 0, 0.5, 0.6391], ["Ga", "1c", 0.5, 0.5, 0.5], ["Ga", "2g", 0, 0.5, 0.8837], ["Sn", "1d", 0, 0, 0.5]], "relaxed_in": "r²SCAN", "before_relaxation": {"source": "a calculated one from the Alexandria database", "space_group": "P-4m2", "cell": {"a": 4.407, "c": 10.66}, "sites": [["La", "2g", 0, 0.5, 0.2464], ["Pd", "1a", 0, 0, 0], ["Pd", "1b", 0.5, 0.5, 0], ["Pd", "2g", 0, 0.5, 0.6438], ["Ga", "1c", 0.5, 0.5, 0.5], ["Ga", "2g", 0, 0.5, 0.8786], ["Sn", "1d", 0, 0, 0.5]]}}, "notes_on_the_results": {"notes": ["The formation energy is relative to double hcp La, fcc Pd (ferromagnetic in r²SCAN, unlike the real metal; the moments lower that metal by about 10 meV per Pd atom), α-Ga and grey Sn.", "No lower state came from starting with parallel or opposed spins."]}, "run_times": {"relaxation_and_ground_state": ["The learned potential PET-MAD, first guess at the structure, which DFT may not use (10 atoms): 14 s on 4 vCPUs (AMD EPYC).", "r²SCAN single point, 8 runs (10 atoms): from 14 s (192 k-points, light settings) to 30 s (192 k-points, spin-polarised, light settings) on 4 vCPUs (AMD EPYC), summing to 3.0 min.", "r²SCAN single point, 4 runs (20 atoms, spin-polarised, light settings): from 21 s (98 k-points) to 37 s (96 k-points) on 16 vCPUs (AMD EPYC), summing to 1.8 min.", "r²SCAN relaxation, 2 runs (10 atoms): 12 s (196 k-points, 3 steps) and 22 s (432 k-points, 5 steps) on 16 vCPUs (AMD EPYC).", "r²SCAN single point with band energies (10 atoms, 216 k-points, bands at 115 k-points): 15 s on 16 vCPUs (AMD EPYC).", "r²SCAN single point with density of states (10 atoms, 147 k-points, 1,176-point k-mesh for the density of states): 15 s on 16 vCPUs (AMD EPYC).", "r²SCAN+SOC single point with density of states (10 atoms, 147 k-points, 1,176-point k-mesh for the density of states): 56 s on 16 vCPUs (AMD EPYC).", "Together these used 73 vCPU-minutes."]}}